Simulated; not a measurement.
{"formula": "SrGd2O4", "space_group": "Pnma", "property": "a calculation that gave no result", "of": {"calculation": "magnetocrystalline anisotropy", "settings": {"functional": "r2SCAN", "self-consistent": true}}, "method": {"name": "magnetocrystalline anisotropy, for the crystal as relaxed in r²SCAN", "program": "dft"}, "notes": ["The remaining notes are on the crystal's structure and ground state.", "The gap in r²SCAN is typically 20 to 30% too narrow, by our tests.", "r²SCAN can choose the wrong magnetic order, or give one to a crystal that really has none."], "structure": {"cell": {"a": 10.131, "b": 3.47, "c": 12.054}, "sites": [["Sr", "4c", 0.2508, 0.25, 0.1487], ["Gd", "4c", 0.4176, 0.25, 0.3888], ["Gd", "4c", 0.4255, 0.25, 0.8875], ["O", "4c", 0.009, 0.25, 0.2841], ["O", "4c", 0.1302, 0.25, 0.5185], ["O", "4c", 0.2146, 0.25, 0.8195], ["O", "4c", 0.4273, 0.25, 0.5794]], "relaxed_in": "r²SCAN", "starting_structure": "a measured one from the Crystallography Open Database"}, "ground_state": {"method": "r²SCAN", "program": "dft", "energy_above_hull_meV_per_atom": 0, "magnetic_order": "antiferromagnetic"}, "notes_on_the_results": {"notes": ["The anisotropy is not settled, since the spins' response to spin–orbit coupling comes out unstable. An unstable response may be the method's fault, or the calculated collinear order may be no minimum."]}, "run_times": {"this_calculation": ["r²SCAN single point with force-theorem magnetic anisotropy, stopped by an error, 3 runs (28 atoms, 24 k-points, spin-polarised): 84 s to 2.5 min each on 16 vCPUs (AMD EPYC), summing to 6.2 min."]}}